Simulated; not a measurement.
{"formula": "NbW2MoS8", "space_group": "Pmm2", "property": "optical response and colour of a metal", "method": {"name": "r²SCAN+rVV10", "program": "dft", "known_error": "In our tests on 21 metals, its reflectance near 633 nm missed the measured one by 4 percentage points in the median, but by 19 to 28 in copper, TiN and AuAl₂, and in an earlier test by 38 in VN."}, "notes": ["The spectrum is that of independent particles, without local fields or spin–orbit coupling. The free electrons' damping isn't calculated, but taken as 0.1 eV. The transitions between bands are smeared by 0.1 eV, and their lifetimes, which would smooth peaks and dips, are left out.", "A reflectance is a flat surface's at normal incidence, and the colour is that of its mirror reflection in daylight. They and ε are means over polarisations. The film is free-standing and has that mean ε, and the sunlight is AM1.5G. The sphere is far smaller than the wavelength, and a value for a range is a mean over photon energy.", "Local fields would change ε most for light polarised perpendicular to its layers.", "The lowest plasmon is taken as the first energy at which ε₁ rises through zero with an ε₂ under 2, or under 5 if that zero is sharp. The strongest peak of energy loss can lie far higher. Over 8 eV ε₁ often grazes zero, so the plasmon can be many eV wide, and another zero could have counted. Its energy hasn't been tested against measurement."], "values": {"unscreened_plasma_energy_of_free_electrons_eV": 1.68, "least_unscreened_plasma_energy_over_polarisations_eV": 0.92, "polarisation_of_plasmon_and_onset": "along c", "lowest_plasmon_eV": 9.21, "interband_onset_eV": 0.35, "reflectance_percent": {"450 nm": 41, "550 nm": 35, "633 nm": 33, "650 nm": 32}, "permittivity_at_633_nm": {"ε1": 13, "ε2": 3.1}, "interband_ε2": {"0.5 eV": 7.1, "0.75 eV": 5.9, "1 eV": 1.6, "1.25 eV": 0.64, "1.5 eV": 0.35, "2 eV": 3.1, "3 eV": 14, "5 eV": 12}, "colour_CIELAB": {"L*": 65, "a*": 1, "b*": -7, "C*": 7}, "sunlight_absorbed_by_an_opaque_piece_percent": 68, "daylight_through_a_10_nm_film_percent": 50, "width_of_hyperbolic_range_eV": 0.18, "absorption_of_a_small_sphere_in_water_um2_per_um3": {"400 to 700 nm": 3.5, "700 to 1350 nm": 1.0}, "mean_interband_ε2_from_800_to_2500_nm": 2.6}, "structure": {"cell": {"a": 3.216, "b": 12.308, "c": 5.577}, "sites": [["Nb", "1a", 0, 0, 0], ["W", "1c", 0.5, 0, 0.4903], ["W", "1d", 0.5, 0.5, 0.1624], ["Mo", "1b", 0, 0.5, 0.6599], ["S", "2g", 0, 0.1253, 0.6564], ["S", "2g", 0, 0.3749, 0.9952], ["S", "2h", 0.5, 0.1286, 0.1663], ["S", "2h", 0.5, 0.3746, 0.4935]], "relaxed_in": "r²SCAN+rVV10", "starting_structure": "a calculated one, made by putting other elements into a structure from the Materials Project or the Crystallography Open Database and relaxing it with the learned potential PET-OMat"}, "ground_state": {"method": "r²SCAN+rVV10", "program": "dft", "energy_above_hull_meV_per_atom": 10, "magnetic_order": "none"}, "notes_on_the_results": {"notes": ["The free electrons' plasma energy is 1.68 eV (1.6 along a, 0.9 along b and 2.2 along c). The plasmon is given for light polarised along c, where the crystal conducts best. That polarisation's ε₁ first rises through zero at 0.56 eV, but with an ε₂ of 4.3 that is too damped to count as a plasmon. With such a loss a zero counts only if its width is under a fifth of its energy, and this one's width is 0.14 eV, which depends on the assumed damping. The lowest zero that is sharp, or has little loss, is the plasmon at 9.21 eV.", "Up to 8 eV, the mean ε₂ of the transitions between bands has local peaks of 16 at 3.2 eV and 12 at 5.0 eV. For light polarised along c, the ε₂ of the transitions between bands first reaches 1 at 0.35 eV. A clear window, in which it stays under 1 just above the plasmon, is looked for only where the plasmon lies under 5 eV.", "At 633 nm, by axis, ε is 16 + 4.5i along a, 8.7 + 0.36i along b and 15 + 4.5i along c. Depending on the polarisation, it reflects 37% along a, 24% along b and 36% along c, a contrast of 12 points by the unrounded values.", "Between 0.5 and 5 eV, a small sphere of it in water absorbs with its most prominent peak at 0.75 eV, where its cross-section for each volume is 6.3 μm² per μm³ and ε is 0.46 + 4.7i for the polarisation that absorbs most. By 5 eV that cross-section has risen further, to 27. The sphere's plasmon needs ε₁ near −3.5 and a small ε₂.", "From 0.3 eV, the lowest energy that is looked at, to 0.48 eV the crystal is hyperbolic: ε₁ is negative for one polarisation and positive for another, and in both larger in size than ε₂. The loss matters least at 0.33 eV, where ε is 15 + 46i along a, 5.0 + 2.4i along b and −27 + 14i along c. Its upper end is set by the negative ε₁, and just beyond it ε is −5.0 + 5.1i along c.", "The remaining notes are on the crystal's structure and ground state.", "The ground state's Fermi level lies about 0.9 eV below a gap of about 0.3 eV, with 1 hole between them for every 12 atoms."]}, "run_times": {"this_property": ["r²SCAN+rVV10 single point with independent-particle optics (12 atoms, 288 k-points, 144-point k-mesh for the optics, 137 bands, k·p interpolation between the k-points): 50 s on 16 vCPUs (AMD EPYC)."]}}